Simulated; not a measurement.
{"formula": "CaYCuSe3", "space_group": "P2_1/m", "property": "refractive index and optical absorption", "method": {"name": "r²SCAN by independent particles, moved to HSE06's gap, without excitons, local fields, phonons or spin–orbit coupling", "program": "dft", "known_error": "In our tests on 54 crystals with direct gaps over 1.2 eV, it missed the refractive index measured below the gap by 3% on average, while Abbe numbers were about a quarter too high, and absorption near the edge was often only half the measured."}, "notes": ["The onsets share the error of HSE06's gap. In our tests on 80 compounds of Cu or Ag, HSE06 missed the measured gap by 0.35 eV on average, and was usually too narrow.", "The remaining notes are on the crystal's structure and ground state.", "r²SCAN puts Cu's and Ag's filled d levels too high, so such a compound's gap is typically 0.6 to 1.1 eV too narrow, and can close."], "caution": "Some of these results are doubtful; see the notes after them.", "structure": {"cell": {"a": 8.256, "b": 3.987, "c": 8.957, "beta": 102.48}, "sites": [["Ca", "2e", 0.1859, 0.25, 0.2442], ["Y", "2e", 0.6741, 0.25, 0.1715], ["Cu", "2e", 0.0792, 0.25, 0.5801], ["Se", "2e", 0.0904, 0.25, 0.8587], ["Se", "2e", 0.5759, 0.25, 0.8383], ["Se", "2e", 0.7695, 0.25, 0.4923]], "relaxed_in": "r²SCAN", "starting_structure": "a calculated one from the Alexandria database"}, "values": {"refractive_index_at_long_wavelengths": 2.56, "electronic_permittivity": 6.53, "refractive_index_at_589_nm": 2.79, "refractive_index_at_589_nm_by_polarisation": {"at 29° from a": 2.72, "along b": 2.82, "at 41° from c": 2.83}, "birefringence_at_long_wavelengths": 0.067, "birefringence_at_589_nm": 0.11, "abbe_number": null, "onset_of_direct_absorption_at_1_per_μm_eV": 2.28, "onset_above_band_gap_eV": 0.84, "onset_of_direct_absorption_at_10_per_μm_eV": 3.27, "direct_absorption_at_589_nm_per_μm": 0.36, "efficiency_of_an_ideal_solar_cell_0.5_μm_thick_by_direct_absorption_percent": 10.7}, "ground_state": {"method": "r²SCAN", "program": "dft", "energy_above_hull_meV_per_atom": 6, "magnetic_order": "none"}, "notes_on_the_results": {"notes": ["Every transition is moved up by 0.61 eV, which makes the least direct gap 1.44 eV, as in HSE06. That is also its band gap.", "The transition across r²SCAN's least direct gap, at Γ, is forbidden or nearly so: its Kane energy 2|p|²/m is under 0.01 eV. The first transition at that point whose mean Kane energy is 1 eV or more lies 1.36 eV higher.", "Direct absorption that is under 1 per μm, but can still matter in a thick piece, begins at the least direct gap of 1.44 eV.", "Some polarisation reaches 1 per μm at 2.22 eV, and at 2.63 eV all of them do, a spread of 0.41 eV. The first polarisation lies nearly perpendicular to the ab plane and the last along b, 90° apart.", "Up to 8 eV, the mean ε₂, smoothed, has peaks of 6.7 at 3.6 eV, 7.1 at 4.8 eV and 8.7 at 7.2 eV.", "Light of 589 nm lies above the direct gap, so the index there is the real part of a complex one, which we haven't tested and which can change fast with the wavelength. The mean index rises by 0.1856 from 656 to 486 nm, for an Abbe number of 9.6, which doesn't count, since the crystal absorbs at or near those wavelengths.", "Sunlight (AM1.5G) offers 31.4 mA/cm² above the band gap of 1.44 eV, of which a film 500 nm thick on a mirror, with no reflection at its front, absorbs 10.5. With only the radiative loss of a perfect absorber with that gap, a film's efficiency would be 10.7%.", "The remaining notes are on the crystal's structure and ground state.", "The crystal lies 6 meV per atom above another structure of this formula, one from OQMD in space group Pnma."]}, "run_times": {"this_property": ["HSE06 single point with band energies (12 atoms, 70 k-points, bands at 3 k-points): 55 s on 16 vCPUs (AMD EPYC).", "r²SCAN single point with independent-particle optics, 2 runs (12 atoms, 120 k-points): 42 s (1 k-point for the optics, 39 empty bands) and 21 min (74 empty bands) on 4 vCPUs (AMD EPYC).", "Together these used 1.7 vCPU-hours."]}}